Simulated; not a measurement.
{"formula": "CaAuO2", "space_group": "C2/m", "property": "refractive index and optical absorption", "method": {"name": "r²SCAN by independent particles, moved to HSE06's gap, without excitons, local fields, phonons or spin–orbit coupling", "program": "dft", "known_error": "In our tests on 54 crystals with direct gaps over 1.2 eV, it missed the refractive index measured below the gap by 3% on average, while Abbe numbers were about a quarter too high, and absorption near the edge was often only half the measured."}, "notes": ["If p, d or f levels of Au form a band edge, spin–orbit coupling mixes them, which can shrink the spread between polarisations.", "The onsets share the error of HSE06's gap. In our one test on a compound with trivalent Cu, Ag or Au, the mixed-valent AgO, HSE06's gap was a few tenths of an eV narrower than the measured one, though it often overstates other metals' gaps between d levels.", "Coordinates of k are in the reciprocal axes of the conventional cell.", "The remaining notes are on the crystal's structure and ground state.", "In our tests on compounds of Rh, Ir, Pd, Pt or Au with oxygen or a halogen, the gap in r²SCAN was typically 30 to 50% narrower than HSE06's, which may itself be too wide."], "caution": "Some of these results are doubtful; see the notes after them.", "structure": {"cell": {"a": 6.838, "b": 9.552, "c": 3.443, "beta": 89.82}, "sites": [["Ca", "4e", 0.25, 0.25, 0], ["Au", "2c", 0, 0, 0.5], ["Au", "2d", 0, 0.5, 0.5], ["O", "4h", 0, 0.213, 0.5], ["O", "4i", 0.2497, 0, 0.8154]], "relaxed_in": "r²SCAN", "starting_structure": "a calculated one from the Alexandria database"}, "values": {"refractive_index_at_long_wavelengths": 2.56, "electronic_permittivity": 6.57, "refractive_index_at_589_nm": 2.94, "refractive_index_at_589_nm_by_polarisation": {"at 32° from c": 2.3, "at 32° from a": 3.01, "along b": 3.41}, "birefringence_at_long_wavelengths": 0.641, "birefringence_at_589_nm": 1.114, "abbe_number": null, "onset_of_direct_absorption_at_1_per_μm_eV": 2.45, "onset_above_band_gap_eV": 0.18, "onset_of_direct_absorption_at_10_per_μm_eV": 2.54, "direct_absorption_at_589_nm_per_μm": 0, "efficiency_of_an_ideal_solar_cell_0.5_μm_thick_by_direct_absorption_percent": 12.4}, "ground_state": {"method": "r²SCAN", "program": "dft", "energy_above_hull_meV_per_atom": 84, "magnetic_order": "none"}, "notes_on_the_results": {"notes": ["Every transition is moved up by 0.69 eV, which makes the least direct gap 2.45 eV, as in HSE06. The band gap in HSE06 is 2.27 eV, and without phonons nothing is absorbed between the two.", "The transition across r²SCAN's least direct gap, at a point near k = (0.38, 0.55, −0.45), is allowed: its Kane energy 2|p|²/m is 2.60 eV, as a mean over polarisations.", "Some polarisation reaches 1 per μm at 2.45 eV, and at 2.98 eV all of them do, a spread of 0.53 eV. The first polarisation lies along b and the last at 44° from c, 90° apart.", "Up to 9 eV, the mean ε₂, smoothed by 0.1 eV, has peaks of 10 at 3.1 eV, 6.0 at 3.9 eV and 4.8 at 7.2 eV.", "The mean index rises by 0.6035 from 656 to 486 nm, for an Abbe number of 3.2, which doesn't count, since the crystal absorbs at or near those wavelengths.", "Sunlight (AM1.5G) offers 9.5 mA/cm² above the band gap of 2.27 eV, of which a film 500 nm thick on a mirror, with no reflection at its front, absorbs 6.9 by direct transitions. With only the radiative loss of a perfect absorber with that gap, a film's efficiency would be 12.4%.", "Spin–orbit coupling, which is left out, narrows the least direct gap by 0.08 eV, and may move the onsets by as much.", "In hindsight, the test on AgO probably shows no error of HSE06's."]}, "run_times": {"this_property": ["HSE06 single point with band energies (8 atoms, 96 k-points, bands at 5 k-points): 14 s on 16 vCPUs (AMD EPYC).", "r²SCAN single point with independent-particle optics (8 atoms, 128 k-points, 76 bands, k·p interpolation between the k-points): 37 s on 4 vCPUs (AMD EPYC).", "r²SCAN single point with independent-particle optics (8 atoms, 128 k-points, 1 k-point for the optics, 23 empty bands): 12 s on 4 vCPUs (AMD EPYC).", "Together these used 7.0 vCPU-minutes."]}}